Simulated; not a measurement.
{"formula": "Sr2AuSi", "space_group": "Amm2", "property": "orbital make-up of the electronic states", "method": {"name": "r²SCAN, with Löwdin's projections of the states", "program": "our DFT code", "known_error": "In our tests on 61 crystals, our DFT code and VASP agreed within 0.05 eV on a centre and 1 point on a share nine times in ten, but another choice of orbitals often changes a share by 10 to 60% of itself, and typically moves a centre by 0.1 eV, or by 0.3 for an early metal's d and 0.7 for a metal's p."}, "notes": ["Our DFT code projects the states on free atoms' orbitals, made orthogonal by Löwdin's method, and our own script averages over energy, so counts and shares are approximate.", "A shell's centre is the mean energy of the middle 80% of its filled states, over all its element's atoms, and its marks are the means around their 10% and 90% points. Its count includes its share of the bonds, so a formally empty shell has one too.", "Energies are from the Fermi level, and states are counted down to −12 eV, or −17 for Si 3p. A shell may have gaps between its marks, so its centre is a mean and needn't be a level. Weight in a distant band can pull a mark far out, and the centre too.", "Densities of states are of both spins, and are converged to about 5%, except beside narrow peaks and in dips. Those at the Fermi level are averaged over about 0.1 eV, so beside a steep edge they take in its tail.", "The rest of the states lies in shells that aren't named, such as most elements' outer s, or in no orbital, as between the atoms. Most metals' empty p shells aren't projected on, so their neighbours' counts and shares take in part of that weight.", "The empty d shell of Sr is projected on for the shares, and not for the counts.", "The d shell of Sr is wide enough to take in part of the neighbours' states, so its weight at the Fermi level can be too high.", "These states are calculated without spin–orbit coupling, which would split Au 5d."], "structure": {"cell": {"a": 4.539, "b": 4.819, "c": 10.696}, "sites": [["Sr", "2a", 0, 0, 0], ["Sr", "2b", 0.5, 0, 0.2893], ["Au", "2a", 0, 0, 0.6961], ["Si", "2b", 0.5, 0, 0.595]], "relaxed_in": "r²SCAN", "starting_structure": "a calculated one from the Alexandria database"}, "values": {"filled_shells": {"Au 5d": {"electrons_per_atom": 9.7, "centre_eV": -5.08, "lower_mark_eV": -5.7, "upper_mark_eV": -4.3}, "Si 3p": {"electrons_per_atom": 3.9, "centre_eV": -2.01, "lower_mark_eV": -5.4, "upper_mark_eV": -0.5}}, "states_at_the_fermi_level_per_eV_per_atom": 0.5, "mean_states_per_eV_per_atom_in_ranges_from_the_fermi_level": {"−1.5 to 0 eV": 0.53, "−0.3 to 0 eV": 0.5, "0 to 0.3 eV": 0.58, "0 to 1.5 eV": 0.58}, "shares_at_the_fermi_level_percent": {"Sr 4d": 57, "Si 3p": 18, "Au 5d": 3, "the rest": 22}, "states_at_the_fermi_level_per_eV_per_atom_of_its_element": {"Sr 4d": 0.56, "Au 5d": 0.054, "Si 3p": 0.36}}, "ground_state": {"method": "r²SCAN", "program": "our DFT code", "energy_above_hull_meV_per_atom": 73, "magnetic_order": "none"}, "notes_on_the_results": {"notes": ["Within 1.5 eV of the Fermi level the density of states, per eV and atom and averaged over about 0.1 eV, is highest (0.84) at the upper end of that range. Within 1.5 eV of the Fermi level it is lowest (0.34) at +1.25 eV."]}, "run_times": {"this_property": ["Our DFT code, r²SCAN single point with density of states, 2 runs (4 atoms, 8×8×8 k-mesh, 15×15×15 k-mesh for the density of states): 23 to 34 s each on 16 vCPUs (Intel Xeon).", "Of these, the runs added for the analysis of the shells (methods run: r²SCAN) used 6.1 vCPU-minutes.", "Of these, the runs added for the analysis of the Fermi level (methods run: r²SCAN) used 9.1 vCPU-minutes.", "A calculation may also rest on runs that weren't added for it."]}}